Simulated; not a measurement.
{"material": "amorphous Ta₄₄Si₃₁Hf₂₅ oxide", "family": "amorphous high-κ oxides", "design": {"base": "Ta", "second": "Si", "second_percent": 31, "third": "Hf", "third_percent": 25, "fourth": null, "fourth_percent": 0, "nitrogen": 0}, "nominal_atomic_percent": {"Hf": 7.76, "O": 68.94, "Si": 9.63, "Ta": 13.66}, "method": "The learned potential PET-MAD-S 1.6 cooled 6 melts of about 102 atoms (starting temperature 4200 to 4500 K) at 92 to 99 K/ps, with its pressure corrected to DFT's, to 45% of their starting temperature, and then to 300 K in a few ps. r²SCAN+rVV10 then relaxed each glass's atoms and volume at 0 K. Springs kept the hot anions from pairing. So fast a quench leaves more disorder than a real glass has, and the composition may really crystallise or unmix. VASP then calculated the cells in r²SCAN+rVV10 at one k-point, without spin. A cell counts as relaxed if no force is over 0.15 eV/Å. A learned potential proposes how the ions follow a strain or a field, and directions in which it slides are pinned. That can leave one cell's modulus a fifth too high. The moduli are Voigt's averages, an upper bound. Neighbours are counted within 1.32 times the cation's usual distance to its three nearest anions, and their means are over the cations. The mean bond length averages each kind of bond's median. The formation energy is from the elements' crystals and molecules, whose runs had their own cutoff and k-meshes, with no correction. The electrons' responses are plain r²SCAN's. The spectrum is of independent electrons on a finer mesh, with the empty bands raised by HSE06's shift. Tauc's line is fitted where α is 30,000 to 200,000 per cm, and no gap is given where it ends well below the cells' lowest transitions. The index is at 633 nm, from ε∞ in a finite field, with that spectrum's dispersion.", "check_against_measurements": {"summary": "Against measurements on dense films and bulk glasses of oxides and oxynitrides, this method's mean error, and its root-mean-square error in a change, were: density 1% low and 5% (45 cases); Young's modulus 18% low and 21% (29 cases); index 1% high and 3% (34 cases); dielectric constant κ 3% low and 37% (76 cases); Tauc gap 13% low and 23% (31 cases, and 1 with no value). Over amorphous materials of all sorts, they were 1% high and 2% for 50 bond lengths, and 1% high and 13% for 53 coordination numbers. No formation energy or thermal conductivity was compared.", "properties": {"density": {"bar": "met", "least_change_taken_as_resolved": "12%"}, "Young's modulus": {"bar": "missed, with an error in a change of 21% (23% among films), against a bar of 11% and 64% for predicting no change", "least_change_taken_as_resolved": "26%"}, "refractive index": {"bar": "missed, with an error in a change of 4.1% among films, against a bar of 3.5% and 19% for predicting no change", "least_change_taken_as_resolved": "7%"}, "dielectric constant κ": {"bar": "missed, with an error in a change of 37% (45% among films), against a bar of 15% and 90% for predicting no change", "least_change_taken_as_resolved": "57%"}, "Tauc gap": {"bar": "missed, with an error in a change of 23%, against a bar of 9% and 39% for predicting no change", "least_change_taken_as_resolved": "26%"}, "mean bond length": {"bar": "missed, with an error in a change of 2.7% among films, against a bar of 2% and 22% for predicting no change", "least_change_taken_as_resolved": "4%"}, "mean coordination number": {"bar": "missed, with an error in a change of 13% (15% among films), against a bar of 10% and 69% for predicting no change", "least_change_taken_as_resolved": "17%"}}}, "density_g_per_cm3": {"mean": 6.258, "standard_error": 0.074, "cells": 6}, "youngs_modulus_gpa": {"mean": 84.802, "standard_error": 3.315, "cells": 6}, "refractive_index": {"mean": 1.901, "standard_error": 0.01, "cells": 4}, "static_dielectric_constant": {"mean": 13.299, "standard_error": 0.306, "cells": 4}, "tauc_gap_ev": {"mean": 5.041, "standard_error": 0.047, "cells": 4}, "mean_coordination": {"mean": 5.188, "standard_error": 0.027, "cells": 6}, "mean_bond_length_angstrom": {"mean": 1.91, "standard_error": 0.006, "cells": 6}, "formation_energy_ev_per_atom": {"mean": -3.152, "standard_error": 0.006, "cells": 6}, "reuss_lower_bound_on_youngs_modulus_gpa": 67.557, "neighbours": {"Hf": {"O": {"number": 6.104, "median_distance_angstrom": 2.092}}, "O": {"Hf": {"number": 0.691, "median_distance_angstrom": 2.092}, "Si": {"number": 0.561, "median_distance_angstrom": 1.623}, "Ta": {"number": 1.085, "median_distance_angstrom": 1.943}}, "Si": {"O": {"number": 4.034, "median_distance_angstrom": 1.623}}, "Ta": {"O": {"number": 5.476, "median_distance_angstrom": 1.943}}}, "spectrum": {"note": "Near and below the gap it includes the defect states that so fast a quench leaves.", "photon_energy_ev": [4.0, 4.5, 5.0, 5.5, 6.0, 6.5, 7.0, 7.5, 8.0], "epsilon_2": [0.0, 0.0, 0.026, 0.387, 1.519, 2.862, 3.773, 3.835, 3.582]}, "notes_on_the_results": {"remarks": ["HSE06's highest filled and lowest empty levels at Γ, which may be a defect's, lie 5.03, 4.94, 4.58, 4.95 eV apart in the cells. It puts the six levels on each side of the gap 1.10 eV further apart, on average, than r²SCAN does.", "Tauc's line is fitted to the cells' mean r²SCAN spectrum of independent electrons, raised by that much, where α is 30,000 to 200,000 cm⁻¹. α first reaches 10,000 cm⁻¹ at 5.20 eV and 100,000 cm⁻¹ at 5.75 eV.", "The cells' own indices are 1.894, 1.876, 1.920, 1.916, and those cells' mean density is 6.321 g/cm³."]}, "run_times": ["melt and quench on the learned potential PET-MAD-S 1.6 (with VASP's single points, to correct its pressure), 6 runs (100 to 103 atoms): 5,819 to 7,727 s each on 4 vCPUs (AMD EPYC).", "r²SCAN+rVV10 relaxation in VASP, 6 runs (100 to 103 atoms): 383 to 1,268 s each on 16 vCPUs (AMD EPYC, Intel Xeon).", "r²SCAN response to a field in VASP, 4 runs (100 to 103 atoms): 1,193 to 2,614 s each on 16 vCPUs (AMD EPYC, Intel Xeon).", "r²SCAN+rVV10 force constants in VASP, 4 runs (100 to 103 atoms): 547 to 657 s each on 16 vCPUs (AMD EPYC, Intel Xeon).", "r²SCAN+rVV10 elastic constants in VASP, 6 runs (100 to 103 atoms): 867 to 1,667 s each on 16 vCPUs (AMD EPYC).", "HSE06 levels in VASP, 4 runs (100 to 103 atoms): 187 to 745 s each on 16 vCPUs (AMD EPYC).", "r²SCAN optical spectrum in VASP, 4 runs (100 to 103 atoms): 476 to 848 s each on 16 vCPUs (AMD EPYC, Intel Xeon).", "r²SCAN response to a field in VASP (again, by damped steps, as the Born charges had missed their sum rule) (103 atoms): 3,366 s on 16 vCPUs (AMD EPYC)."]}